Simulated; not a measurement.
{"formula": "Na2MgSi5O12", "space_group": "P2/c", "property": "point defect", "of": {"defect": "Al on Mg's site"}, "method": {"name": "HSE06 supercell at one k-point, with the atoms held where r²SCAN left them after a search in PBEsol, and corrected for its size", "program": "VASP 6.6.1, with our DFT code for the band gap and the permittivities, and pydefect 0.10.1 for the correction"}, "notes": ["Charges from +1 to −1 were calculated, in a supercell of 120 atoms whose images lie 10.1 Å apart. There, at one mean-value k-point, away from Γ, VASP relaxed eleven defect structures with PBEsol, and then, with r²SCAN, the best at each charge that the defect held. A relaxation stops, often at its first step in the second functional, once it is predicted to gain under 4 meV more in the first or 8 meV in the second, and that gain is counted. One that runs out of steps may have up to 50 meV left. The size correction (after Kumagai and Oba) uses a static permittivity of 6.5 to 7.7 by axis.", "Only the nearest neighbours are listed, so longer bonds may be left out.", "The remaining notes are on the crystal's structure and ground state.", "The gap in r²SCAN is typically 20 to 30% too narrow, by our tests."], "caution": "Some of these results are doubtful; see the notes after them.", "values": {"host_band_gap_eV": 7.0, "stable_charges": [1, 0], "further_charges_may_be_stable": true, "transition_levels": [{"charges": "+1/0", "above_valence_band_eV": null, "below_conduction_band_eV": null}]}, "structure": {"cell": {"a": 5.272, "b": 8.629, "c": 9.236, "beta": 104.62}, "sites": [["Na", "2e", 0, 0.052, 0.25], ["Na", "2f", 0.5, 0.4571, 0.25], ["Mg", "2e", 0, 0.6553, 0.25], ["Si", "2f", 0.5, 0.8469, 0.25], ["Si", "4g", 0.1989, 0.3351, 0.4628], ["Si", "4g", 0.3182, 0.1515, 0.0448], ["O", "4g", 0.0854, 0.2472, 0.0924], ["O", "4g", 0.1929, 0.4942, 0.9018], ["O", "4g", 0.2606, 0.1558, 0.8621], ["O", "4g", 0.3004, 0.307, 0.6439], ["O", "4g", 0.3168, 0.0151, 0.6243], ["O", "4g", 0.3994, 0.2336, 0.3872]], "relaxed_in": "r²SCAN", "starting_structure": "a measured one from the Crystallography Open Database"}, "ground_state": {"method": "r²SCAN", "program": "our DFT code", "energy_above_hull_meV_per_atom": 13, "magnetic_order": "none"}, "notes_on_the_results": {"notes": ["VASP then ran HSE06 on two of the defect's structures and on the perfect cell, with the atoms held. Those are the states that were stable in r²SCAN or might become so, and the hybrid hasn't tested any other charge. The valence-band top is the perfect cell's highest level, moved by r²SCAN's step from its k-point to the true top, and the gap of 7.0 eV is HSE06's by our DFT code.", "As the Fermi level rises through the gap, the defect's charge goes from +1 to 0. (+1/0) isn't settled: at a charge of 0, the study in r²SCAN, with self-interaction taken out, traps its electron, and the hybrid binds it less than that study does, and by under 0.6 eV if at all, on a structure from that study. It isn't known whether the defect can turn negative.", "Counting from the valence-band top, the study from r²SCAN's energies, in the same gap, has (+1/0) at 5.75 eV. That study's energy at a charge of 0 isn't plain r²SCAN's, whose self-interaction tends to spread a carrier. The trapped electron's energy is taken from its orbital, as calculated in the same structure without that carrier. Not all of that study's levels are settled.", "At a charge of +1, it has 6 O at 1.85 to 2.12 Å, where Mg had 6 O at 1.99 to 2.21 Å.", "With self-interaction taken out, the study in r²SCAN traps an electron 1.26 eV from the conduction-band bottom, at a charge of 0. Methods can differ by half an eV or more on such a carrier, even on one structure.", "These further numbers aren't settled. A state at a charge of 0 isn't counted, since a carrier is bound less than in r²SCAN with its self-interaction taken out. If it is counted, then by HSE06's own states, at +1 and 0, (+1/0) lies 0.37 eV below the conduction-band bottom.", "No starting structure put a second electron into the first one's distortion, so a state with two may lie lower than any here, which would deepen its level or add one.", "HSE06 often makes so wide a gap too narrow, by a few tenths of an eV or, in the widest, by over 2 eV, so levels may lie further from one edge or both than is given, and one just inside the true gap may be missed."], "on_the_method": {"known_error": "Twenty donors' levels were 0.13 eV from measured ones on average, but the eight deeper than 0.1 eV were 0.3 off and the worst 1.2."}}, "run_times": {"this_property": ["Our DFT code, r²SCAN single point (40 atoms, 24 k-points): 16 s on 4 vCPUs (AMD EPYC).", "Our DFT code, HSE06 single point with band energies (40 atoms, 16 k-points, bands at 1 k-point): 2.4 min on 16 vCPUs (Intel Xeon).", "Our DFT code, r²SCAN single point with band energies (40 atoms, 54 k-points, bands at 4 k-points): 10 s on 16 vCPUs (Intel Xeon).", "Our DFT code, r²SCAN DFPT Γ-point phonons, permittivity and Born charges with their ground state (40 atoms, 24 k-points, further k-points of its own for the field's response): 1.7 min on 16 vCPUs (AMD EPYC).", "pydefect, finite-size charge corrections, 17 runs: 2 to 5 s each on 4 vCPUs (AMD EPYC), summing to 57 s.", "Its runs, timed or not, include those on the perfect crystal, and the semilocal search for the defect's structures."]}}